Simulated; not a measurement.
{"formula": "CaPd3Cu8", "space_group": "P3m1", "property": "Bader charges", "method": {"name": "r²SCAN, with Bader's analysis of the density", "program": "our DFT code", "known_error": "In our tests on over 100 crystals, our DFT code's and VASP's mean charges of an element differed by 0.01 e in the median, and by about 0.3 e at most, in perchlorates, where our DFT code's match a calculation with all the electrons."}, "notes": ["Sites are numbered by element in the order of the structure's list, and are given only where an element's atoms differ by 0.05 e or more.", "A Bader charge is not an oxidation state: in a salt it's usually smaller, and in an alloy it also counts how the atoms share the space.", "Our own script averages the atoms' charges, and gives any maximum of the density on a bond between two like atoms of a non-metal or metalloid to those atoms.", "Electrons between the atoms, as in an electride, count as an atom's unless the density has a maximum there."], "structure": {"cell": {"a": 4.855, "c": 7.922}, "sites": [["Ca", "1a", 0, 0, 0], ["Pd", "1a", 0, 0, 0.3821], ["Pd", "1b", "1/3", "2/3", 0.4987], ["Pd", "1b", "1/3", "2/3", 0.8597], ["Cu", "1c", "2/3", "1/3", 0.4325], ["Cu", "1c", "2/3", "1/3", 0.9329], ["Cu", "3d", 0.4968, 0.5032, 0.1941], ["Cu", "3d", 0.8348, 0.1652, 0.6756]], "relaxed_in": "r²SCAN", "starting_structure": "a calculated one from the Alexandria database"}, "values": {"mean_charges_e": {"Ca": 1.33, "Pd": -0.33, "Cu": -0.04}, "charges_of_unlike_sites_e": {"Pd1": -0.31, "Pd2": -0.19, "Pd3": -0.48, "Cu1": 0.09, "Cu2": -0.17, "Cu3": -0.1, "Cu4": 0.01}, "mean_basin_volumes_Å3": {"Ca": 11.5, "Pd": 17.5, "Cu": 12.2}}, "ground_state": {"method": "r²SCAN", "program": "our DFT code", "energy_above_hull_meV_per_atom": 87, "magnetic_order": "none"}, "run_times": {"this_property": ["Our DFT code, r²SCAN single point with Bader charges (12 atoms, 700 k-points): 2.7 min on 4 vCPUs (Intel Xeon)."]}}